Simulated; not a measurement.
{"formula": "GaNb4Se8", "space_group": "F-43m", "property": "pair of antisites", "of": {"defect": "Ga and Nb on each other's sites", "charge": 0}, "method": {"name": "r²SCAN supercell, relaxed in a fixed cell", "program": "dft", "known_error": "It wasn't checked against measurement; in our tests larger cells changed it by up to 0.52 eV, and may change it by more where the two atoms aren't neighbours or leave their sites."}, "caution": "The crystal's structure or ground state is in some doubt; see the notes after the results.", "structure": {"cell": {"a": 10.492}, "sites": [["Ga", "4a", 0, 0, 0], ["Nb", "16e", 0.3973, 0.3973, 0.3973], ["Se", "16e", 0.134, 0.134, 0.134], ["Se", "16e", 0.6343, 0.6343, 0.6343]], "relaxed_in": "r²SCAN", "starting_structure": "a measured one from the Crystallography Open Database"}, "values": {"energy_to_exchange_two_nearby_atoms_eV": null}, "ground_state": {"method": "r²SCAN", "program": "dft", "energy_above_hull_meV_per_atom": 10, "magnetic_order": "ferromagnetic", "kind_of_order_is_decided_in_this_method": false}, "notes_on_the_results": {"notes": ["Its energy isn't settled. The crystal itself has a lower form, into which the defect lets it relax. With both atoms back on their own sites, the supercell of 52 atoms relaxes to 10 meV per atom under the crystal, or 0.55 eV in all. There Nb has moved furthest, by 0.15 Å, and to within 0.1 Å the space group is Cm. In a supercell of 52 atoms that repeats every 10.5 Å, the calculation gave 2.67 eV for the exchange of Ga–Nb (4.44 Å). The swap is set against the supercell relaxed without it, which lies 0.55 eV under the undistorted crystal. The cell's net moment changed by +3.36 μB. A lone swap's energy in this crystal may be very different, so nothing here counts as a value. A learned potential (PET-OMat) gave DFT its first guess.", "The remaining notes are on the crystal's structure and ground state.", "The magnetic order is undecided, since the lowest states are too close to rank with confidence. DFT often gives a metal weak moments that the real one lacks, so this one's may not be real."]}, "run_times": {"this_property": ["The learned potential PET-OMat, relaxations of a supercell with an antisite pair (52 atoms, 1 defect position): 26 s on 16 vCPUs (Intel Xeon).", "r²SCAN relaxation in a fixed cell, 2 runs (52 atoms, 3×3×3 k-mesh, spin-polarised): 7.5 min (8 steps) and 11 min (20 steps) on 16 vCPUs (AMD EPYC).", "r²SCAN single point, 4 runs (spin-polarised): from 13 s (13 atoms, 8×8×8 k-mesh) to 7.5 min (52 atoms, 128 k-points) on 16 vCPUs (AMD EPYC), summing to 15 min.", "r²SCAN single point (13 atoms, 108 k-points, spin-polarised): 20 s on 4 vCPUs (AMD EPYC).", "Together these used 9.1 vCPU-hours.", "Its runs, timed or not, include those on the perfect crystal."]}}